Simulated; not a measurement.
{"formula": "FeB", "space_group": "Pnma", "property": "relaxed structure and ground state", "method": {"name": "r²SCAN+D3", "program": "dft", "in_general": "The crystal is relaxed with density functional theory in a plane-wave PAW code, using r²SCAN+D3, with spin. That is r²SCAN, a meta-GGA functional, with the D3(BJ) correction for dispersion forces. DFT starts from a learned potential's guess (PET-MAD or PET-OMat) where that lies near the starting structure, and from the starting structure too where the guess goes far. A few collinear magnetic orders are tried wherever a moment survives, and the relaxation keeps the starting symmetry unless such an order lowers it. All this is at 0 K, for perfectly ordered crystals, without zero-point energy, spin–orbit coupling or a Hubbard U. D3 adds an attraction between pairs of atoms, whose strength goes by their elements and their numbers of neighbours. It is used with Becke–Johnson damping and without its three-body term. D4 has one, but its pair terms differ too, since they depend on charges and have other fitted numbers. In the binding between layers, chains or molecules, that difference outweighed the triples in about half of 38 crystals that we compared. For some elements the pairs' strength can change abruptly with the number of neighbours, which put steps of up to 75 meV per atom in the energies of their measured crystals as we scaled the cells. Such steps turned up with Cr, Mn, Fe, Co, Ni, Ge, Mo, Tc, Ru, Pd, In, Sn, W, Re, Tl and Pb, though seldom with some of them.", "caveats": ["In our tests, without D3, r²SCAN made most magnetic metals' net moments too large, a few by over half. A weak moment can be several times too large, and even a large one may not be real.", "r²SCAN puts the magnetic metals Cr, Fe and Co too low in energy beside many of their compounds, so one that has been made can seem unstable, most of all where that element is among its competing phases. In our tests, the formation energies of CoSb, Co₂P, Zr₂Co, HfCo₂, FeGe, FeSi and Cr₃Si lay about 0.1 to 0.2 eV per atom above measured ones, but those of Pt's alloys with Cr or Fe (CrPt₃, FePt, FePt₃ and Fe₃Pt) lay about as far below."]}, "notes": ["r²SCAN puts the magnetic metals Cr, Fe and Co too low in energy beside many of their compounds, so one that has been made can seem unstable, most of all where that element is among its competing phases. In our tests, the formation energies of CoSb, Co₂P, Zr₂Co, HfCo₂, FeGe, FeSi and Cr₃Si lay about 0.1 to 0.2 eV per atom above measured ones, but those of Pt's alloys with Cr or Fe (CrPt₃, FePt, FePt₃ and Fe₃Pt) lay about as far below.", "In our tests, without D3, r²SCAN made most magnetic metals' net moments too large, a few by over half. A weak moment can be several times too large, and even a large one may not be real.", "The dispersion term of r²SCAN+D3 can change abruptly with an atom's number of neighbours. As we scaled measured crystals' cells, this put steps of up to 43 meV per atom in the energies of some with Fe. We didn't check this crystal or its elements' references for such a step. One could make its cell and energy wrong."], "values": {"volume_Å3_per_atom": 8.03, "density_g_per_cm3": 6.89, "formation_energy_eV_per_atom": -0.269, "band_gap_eV": 0.0, "magnetic_order": "antiferromagnetic", "net_spin_moment_μB_per_formula_unit": 0.0, "largest_atomic_spin_moment_μB": 2.15}, "structure": {"cell": {"a": 5.459, "b": 2.917, "c": 4.033}, "sites": [["Fe", "4c", 0.1804, 0.25, 0.1208], ["B", "4c", 0.0358, 0.25, 0.6162]], "relaxed_in": "r²SCAN+D3", "starting_structure": "a measured one from the Crystallography Open Database", "before_relaxation": {"space_group": "Pnma", "cell": {"a": 5.502, "b": 2.948, "c": 4.06}, "sites": [["Fe", "4c", 0.1771, 0.25, 0.1199], ["B", "4c", 0.0363, 0.25, 0.6141]]}}, "measured": ["Measured at 300 K: a = 5.502 Å, b = 2.948 Å and c = 4.060 Å (Bocarsly et al., Chemistry of Materials, 2019; COD 4003012). The relaxed volume is 2.5% smaller. In the measured cell, the relaxed fractional coordinates put every atom within 0.02 Å of its measured place."], "notes_on_the_results": {"notes": ["Relaxed FeB: space group Pnma, 8 atoms in the primitive cell, 8.03 Å³ per atom, 6.89 g/cm³", "Neighbours: Fe has 7 B at 2.13 to 2.18 Å and 10 Fe (4 at 2.60, 2 at 2.64 and 4 at 2.92 Å). B has 2 B at 1.78 Å (110° apart) and 7 Fe at 2.13 to 2.18 Å.", "Formation energy: −0.269 eV per atom, from ferromagnetic bcc Fe (space group Im-3m) and α-rhombohedral B (space group R-3m).", "Magnetism: antiferromagnetic, with no net moment. Spins are parallel out to 2.60 Å, and opposed in half of the Fe–Fe pairs at 2.64 Å and in 1/4 at 2.92 Å. The moments within atomic spheres, whose radii are about 0.4 of each atom's shortest bond and so grow with it, are Fe ±2.15 and ±1.87; B ±0.06 and ±0.03 μB.", "This is the lowest state found from 21 collinear starts. On the structure relaxed from parallel spins, rougher runs with fewer k-points give the states these energies in meV per Fe, by the share of Fe–Fe pairs that are opposed: parallel, 0; this order (1/6 at 2.61 Å, none at 2.91 Å, half at 2.93 Å and half at 3.91 Å), +5.2; 1/3 at 2.61 Å, none at 2.91 Å, half at 2.93 Å and all at 3.91 Å, +28; 1/3 at 2.61 Å, none at 2.91 Å, all at 2.93 Å and all at 3.91 Å, +40; all at 2.61 Å, none at 2.91 Å, none at 2.93 Å and all at 3.91 Å, +106. With each relaxed and with the full k-points, this state lies 11.9 meV per Fe below parallel spins. The list leaves out further states, from +51 up.", "This order strains the crystal by up to 0.3% and shifts atoms by up to 0.04 Å, which is averaged out in the structure above.", "Band gap (r²SCAN+D3): none, so it is a metal. The density of states at the Fermi level, averaged over about 0.1 eV, is 0.43 per eV per atom."]}, "run_times": {"this_calculation": ["r²SCAN+D3 single point, 17 runs (8 atoms): from 5 s (490 k-points, light settings) to 29 s (490 k-points, spin-polarised, light settings) on 4 vCPUs, summing to 5.9 min.", "r²SCAN+D3 single point, 15 runs (spin-polarised): from 6 s (16 atoms, 250 k-points, light settings) to 32 s (16 atoms, 648 k-points) on 16 vCPUs, summing to 3.1 min.", "r²SCAN+D3 relaxation, 3 runs (spin-polarised): from 46 s (16 atoms, 280 k-points, 6 steps) to 1.8 min (16 atoms, 300 k-points, 8 steps) on 16 vCPUs (AMD EPYC), summing to 3.4 min.", "r²SCAN+D3 single point with band energies (16 atoms, 648 k-points, bands at 449 k-points, spin-polarised): 51 s on 16 vCPUs (AMD EPYC).", "s-dftd3, D3 dispersion energies at several volumes (8 atoms): 1 s on 4 vCPUs (AMD EPYC).", "Together these used 2.4 vCPU-hours."]}}